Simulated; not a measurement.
{"formula": "K3PO3S", "space_group": "P2_1/m", "property": "refractive index and optical absorption", "method": {"name": "r²SCAN by independent particles, moved to HSE06's gap, without excitons, local fields, phonons or spin–orbit coupling", "program": "dft", "known_error": "In our tests on 54 crystals with direct gaps over 1.2 eV, it missed the refractive index measured below the gap by 3% on average, while Abbe numbers were about a quarter too high, and absorption near the edge was often only half the measured."}, "notes": ["The remaining notes are on the crystal's structure and ground state.", "The gap in r²SCAN is typically 20 to 30% too narrow, by our tests."], "values": {"refractive_index_at_long_wavelengths": 1.67, "electronic_permittivity": 2.78, "refractive_index_at_589_nm": 1.69, "refractive_index_at_589_nm_by_polarisation": {"at 47° from c": 1.66, "along b": 1.66, "at 36° from a": 1.75}, "birefringence_at_long_wavelengths": 0.08, "birefringence_at_589_nm": 0.089, "abbe_number": 41, "onset_of_direct_absorption_at_1_per_μm_eV": 5.53, "onset_above_band_gap_eV": 0.29, "onset_of_direct_absorption_at_10_per_μm_eV": 6.45, "direct_absorption_at_589_nm_per_μm": 0, "efficiency_of_an_ideal_solar_cell_0.5_μm_thick_by_direct_absorption_percent": 0.0}, "structure": {"cell": {"a": 6.347, "b": 5.754, "c": 8.6, "beta": 101.45}, "sites": [["K", "2e", 0.1781, 0.25, 0.0314], ["K", "2e", 0.2502, 0.25, 0.5055], ["K", "2e", 0.7168, 0.25, 0.2328], ["P", "2e", 0.8167, 0.25, 0.7058], ["O", "2e", 0.7018, 0.25, 0.5315], ["O", "4f", 0.0463, 0.5306, 0.2517], ["S", "2e", 0.5826, 0.25, 0.848]], "relaxed_in": "r²SCAN", "starting_structure": "a calculated one from the Open Quantum Materials Database"}, "ground_state": {"method": "r²SCAN", "program": "dft", "energy_above_hull_meV_per_atom": 0, "magnetic_order": "none"}, "notes_on_the_results": {"notes": ["Every transition is moved up by 0.67 eV, which makes the least direct gap 5.27 eV, as in HSE06. The band gap in HSE06 is 5.24 eV, and without phonons nothing is absorbed between the two.", "The transition across r²SCAN's least direct gap, at Γ, is weak: its Kane energy 2|p|²/m is 0.66 eV, as a mean over polarisations. The first transition at that point whose mean Kane energy is 1 eV or more lies 1.13 eV higher.", "Some polarisation reaches 1 per μm at 5.31 eV, and at 6.19 eV all of them do, a spread of 0.88 eV. The first polarisation lies along b and the last at 24° from a, 90° apart.", "Up to 12 eV, the mean ε₂, smoothed by 0.1 eV, has peaks of 6.0 at 8.0 eV, 3.4 at 9.1 eV and 2.7 at 11.2 eV.", "The onsets share the error of HSE06's gap. In our tests on crystals other than halides to which it gave 4 to 6 eV, HSE06 missed 14 measured band gaps by 0.4 eV on average, nearly always too narrow, and 28 edges of absorption by as much, either way."]}, "run_times": {"this_property": ["HSE06 single point with band energies (16 atoms, 18 k-points, bands at 7 k-points): 19 s on 16 vCPUs (Intel Xeon).", "r²SCAN single point with independent-particle optics (16 atoms, 60 k-points, 30-point k-mesh for the optics, 116 bands, k·p interpolation between the k-points): 60 s on 4 vCPUs (Intel Xeon).", "r²SCAN single point with independent-particle optics (16 atoms, 60 k-points, 1 k-point for the optics, 36 empty bands): 20 s on 4 vCPUs (Intel Xeon).", "Together these used 10 vCPU-minutes."]}}